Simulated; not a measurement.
{"formula": "CdSiAs2", "space_group": "I-42d", "property": "point defect", "of": {"defect": "P on Si's site"}, "method": {"name": "DD-RSH-CAM supercell at one k-point, with the atoms held where r²SCAN left them after a search in PBEsol, and corrected for its size", "program": "VASP 6.6.1, with our DFT code for the band gap and the permittivities, and pydefect 0.10.1 for the correction", "known_error": "Seventeen donors' levels were 0.19 eV from measured ones on average, but the six deeper than 0.1 eV were 0.4 off and the worst 1.7."}, "notes": ["Charges from +1 to −3 were calculated, in a supercell of 48 atoms whose images lie 10.8 Å apart. There, at one mean-value k-point, away from Γ, VASP relaxed 18 defect structures with PBEsol, and then, with r²SCAN, the best at each charge that the defect held. A relaxation stops, often at its first step in the second functional, once it is predicted to gain under 4 meV more in the first or 8 meV in the second, and that gain is counted. One that runs out of steps may have up to 50 meV left. The size correction (after Kumagai and Oba) uses a static permittivity of 13.5 to 14.1 by axis.", "VASP then ran DD-RSH-CAM on four of the defect's structures and on the perfect cell, with the atoms held. Those are the states that were stable in r²SCAN or might become so, and the hybrid hasn't tested any other charge. The valence-band top is the perfect cell's highest level, moved by r²SCAN's step from its k-point to the true top, and the gap of 1.5 eV is DD-RSH-CAM's by our DFT code. DD-RSH-CAM's share of exact exchange falls from 100% at short range to 9% at long range, which is the inverse of the crystal's electronic permittivity, and is half way between at 0.4 Å.", "Only the nearest neighbours are listed, so longer bonds may be left out."], "structure": {"cell": {"a": 5.918, "c": 10.937}, "sites": [["Cd", "4a", 0, 0, 0], ["Si", "4b", 0, 0, 0.5], ["As", "8d", 0.2905, 0.25, 0.125]], "relaxed_in": "r²SCAN", "starting_structure": "a calculated one from the Materials Project"}, "values": {"host_band_gap_eV": 1.51, "stable_charges": [1, -1], "further_charges_may_be_stable": true, "transition_levels": [{"charges": "+1/-1", "above_valence_band_eV": 1.28, "below_conduction_band_eV": 0.23}]}, "ground_state": {"method": "r²SCAN", "program": "our DFT code", "energy_above_hull_meV_per_atom": 0, "magnetic_order": "none"}, "notes_on_the_results": {"notes": ["As the Fermi level rises through the gap, the defect's charge goes from +1 to −1. (+1/−1) lies 1.28 eV above the valence-band top and 0.23 eV below the conduction-band bottom. It takes more than one electron at once, but there the charge 0 lies 0.07 eV higher, so near that a negative U isn't shown.", "Counting from the valence-band top, the study from r²SCAN's energies, in HSE06's gap of 1.4 eV, has (+1/−1) at 1.18 eV. That puts (+1/−1) 0.25 eV below HSE06's conduction-band bottom.", "At a charge of +1, it has 4 As at 2.35 Å, where Si had 4 As at 2.37 Å. At a charge of −1, it has 3 As at 2.32 to 2.37 Å, where Si had 4 As at 2.37 Å, and lies 1.4 Å off the site.", "The remaining notes are on the crystal's structure and ground state.", "At its size, the gap in r²SCAN is typically 20 to 40% too narrow, by our tests, and can be under half the real one."]}, "run_times": {"this_property": ["Our DFT code, r²SCAN DFPT permittivity and Born charges with their ground state (8 atoms, 147 k-points, 147-point k-mesh for the density and further k-points of its own for the field's response): 89 s on 4 vCPUs (Intel Xeon 6975P-C).", "Our DFT code, RPA@r²SCAN dielectric matrix at one q-point with its ground state (8 atoms, 4 k-points, 799 empty bands, 150 eV screening cutoff): 10 s on 16 vCPUs (AMD EPYC).", "Our DFT code, DD-RSH-CAM single point (8 atoms, 75 k-points): 22 s on 16 vCPUs (AMD EPYC).", "Our DFT code, DD-RSH-CAM's screened stand-in single point with band energies (8 atoms, 75 k-points, bands at 4 k-points): 47 s on 16 vCPUs (AMD EPYC).", "Our DFT code, r²SCAN single point (8 atoms, 75 k-points): 4 s on 4 vCPUs (AMD EPYC).", "Our DFT code, HSE06 single point with band energies (8 atoms, 75 k-points, bands at 4 k-points): 55 s on 16 vCPUs (Intel Xeon).", "Our DFT code, r²SCAN single point with band energies (8 atoms, 5×5×5 k-mesh, bands at 4 k-points): 9 s on 4 vCPUs (AMD EPYC).", "Our DFT code, r²SCAN DFPT Γ-point phonons, permittivity and Born charges with their ground state (8 atoms, 147 k-points, 147-point k-mesh for the density and further k-points of its own for the field's response): 3.1 min on 4 vCPUs (Intel Xeon 6975P-C).", "pydefect, finite-size charge corrections, 22 runs: 2 to 3 s each on 4 vCPUs, summing to 47 s.", "Its runs, timed or not, include those on the perfect crystal, and the semilocal search for the defect's structures."]}}